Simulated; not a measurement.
{"formula": "SrRuO3", "space_group": "I4/mcm", "property": "band gap", "method": {"name": "HSE06, without phonons or spin–orbit coupling", "program": "dft"}, "notes": ["HSE06 exaggerates a metal's splitting of the spins, and can make a half-metal of one that really has no such gap, or no moments.", "The calculation keeps the crystal's symmetry, so it could miss a gap that needs orbitals or charges to order, or atoms to pair.", "Spin–orbit coupling, which is left out, can open a gap in a partly filled 4d or 5d shell.", "The remaining notes are on the crystal's structure and ground state.", "A real form can lie above another if it is made at high pressure or temperature. DFT can also misrank two forms, as r²SCAN puts rutile above anatase, and hcp Co above bcc.", "Without a U, r²SCAN can turn an insulating oxide or halide with moments into a metal.", "r²SCAN can give a metal moments that are too large, or that the real one lacks, and can choose the wrong order."], "caution": "Some of these results are doubtful; see the notes after them.", "values": {"band_gap_eV": 0.0, "gap_of_one_spin_eV": 1.41}, "measured": ["Measured on SrRuO3 (Pnma): band gap 0 eV (a metal, no gap).", "Measured on SrRuO3 (phase not stated): band gap 0 eV (metallic, no gap)."], "structure": {"cell": {"a": 5.515, "c": 7.977}, "sites": [["Sr", "4b", 0, 0.5, 0.25], ["Ru", "4c", 0, 0, 0], ["O", "4a", 0, 0, 0.25], ["O", "8h", 0.2054, 0.7054, 0]], "relaxed_in": "r²SCAN", "starting_structure": "a calculated one from the Materials Project"}, "ground_state": {"method": "r²SCAN", "program": "dft", "energy_above_hull_meV_per_atom": 6, "band_gap_eV": 0.0, "magnetic_order": "ferromagnetic"}, "notes_on_the_results": {"notes": ["It is a half-metal in HSE06: the majority spin has a gap of 1.41 eV, with the Fermi level about 0.8 eV above the gap's lower edge.", "HSE06's state is the lower of two that were found with the d or f orbitals filled differently, by 8 meV per atom.", "In r²SCAN it isn't a half-metal.", "The remaining notes are on the crystal's structure and ground state.", "The crystal lies 6 meV per atom above another structure of this formula, one from the Materials Project in space group Pnma.", "The Ru ions lie on a symmetry axis and, by a rough count from the net moment, may have their d level partly filled, and no run started from a Jahn–Teller distortion that alternates from ion to ion. So r²SCAN could have missed a gap that needs such a distortion, or an order of the orbitals or charges.", "The ground state leaves out spin–orbit coupling, which is strong on Ru, and can change or remove the moments, and with them the order and any gap."], "on_the_method": {"known_error": "In our tests HSE06 and r²SCAN disagreed on which magnets are half-metals, as on Co₂MnSi and Co₂FeSi, and we have no test of one spin's gap against measurement."}}, "run_times": {"this_property": ["HSE06 single point with band energies, 2 runs (10 atoms, 5×5×5 k-mesh, bands at 7 k-points, spin-polarised): 96 s to 4.2 min each on 16 vCPUs.", "PBEsol+U single point, 4 runs (10 atoms, 3×3×3 k-mesh, spin-polarised): 3 to 26 s each on 4 vCPUs, summing to 41 s.", "PBEsol+U search for the lowest filling of the orbitals (10 atoms, 3×3×3 k-mesh, spin-polarised, light settings): 2.4 min on 4 vCPUs (Intel Xeon).", "Together these used 1.8 vCPU-hours."]}}